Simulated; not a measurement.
{"formula": "RbNaFe2Cl8", "space_group": "C2/m", "property": "relaxed structure and formation energy", "method": {"name": "r²SCAN+U+rVV10 (U = 2.5 eV on Fe)", "program": "dft", "known_error": "On oxides and halides with a U in our tests, it missed measured formation enthalpies by 0.03 eV per atom and volumes by 2% on average. Its competing phases and elements may have used any of our builds. Put on one zero, their energies agreed within 0.13 meV per atom in nine of ten, but about one magnetic run in fifty ended in another state."}, "notes": ["A learned potential took the relaxation's first steps, and DFT finished it. No distortion of lower symmetry was looked for, except any that an order of spins or orbitals brings, so the crystal may be unstable against one.", "The hull is built from a list of measured and predicted phases of these elements, in the same method. Most of those were relaxed by a learned potential and then loosely by DFT, which in a few left the potential's cell as it was.", "The energies of the metals with a U, and of O₂, F₂ and Cl₂, each have a shift that is fitted to measured formation enthalpies.", "A label such as Cl1 counts that element's sites, in the structure's order.", "The formation energy is relative to bcc Rb, bcc Na, Fe's fitted energy and Cl₂'s fitted energy.", "Our list of phases has no other structure of this formula, so none was compared.", "Its gap is called direct or indirect in the zone of the magnetic cell, which is twice as large as the crystal's primitive cell and folds its bands.", "In our tests on five chlorides and bromides, the gap in r²SCAN with a U was up to 1.5 eV too narrow.", "r²SCAN+U+rVV10 can choose the wrong magnetic order, or give one to a crystal that really has none."], "values": {"formation_energy_eV_per_atom": -1.43, "energy_above_hull_meV_per_atom": 22, "band_gap_eV": 2.76, "gap_is_direct": false, "least_direct_gap_eV": 2.79, "density_g_per_cm3": 2.4, "volume_Å3_per_atom": 29.08, "magnetic_order": "antiferromagnetic", "kind_of_order_is_decided_in_this_method": true, "net_moment_μB_per_formula_unit": 0.0, "dimensions_of_bonding": 3, "is_polar": false, "nearest_neighbours_Å": {"Fe–Cl": 2.19, "Na–Cl": 2.72, "Rb–Cl": 3.28}, "neighbours": {"Rb": "10 Cl (4 at 3.28, 2 at 3.48 and 4 at 4.11 Å)", "Na": "6 Cl (2 at 2.72 and 4 at 2.79 Å) [NaCl₆ octahedron, angles 83 to 97°]", "Fe": "4 Cl (1 at 2.19, 1 at 2.20 and 2 at 2.22 Å) [FeCl₄ tetrahedron, angles 108 to 117°]", "Cl1": "1 Fe at 2.19 Å and 1 Na at 2.72 Å", "Cl2": "1 Fe at 2.20 Å and 3 Rb (1 at 3.48 and 2 at 4.11 Å)", "Cl3": "1 Fe at 2.22 Å, 1 Na at 2.79 Å and 1 Rb at 3.28 Å"}, "lowest_mixture_of_other_formulas": [{"formula": "RbFeCl4", "space_group": "P2_1/c", "share_of_atoms": 0.5, "formation_energy_eV_per_atom": -1.505, "structure_is_by_analogy": true}, {"formula": "FeCl3", "space_group": "R-3", "share_of_atoms": 0.333, "formation_energy_eV_per_atom": -1.054, "structure_is_from": "the Materials Project"}, {"formula": "NaCl", "space_group": "Fm-3m", "share_of_atoms": 0.167, "formation_energy_eV_per_atom": -2.091, "structure_is_from": "the Materials Project"}], "energy_above_that_mixture_meV_per_atom": 22}, "structure": {"cell": {"a": 10.225, "b": 7.307, "c": 9.47, "beta": 99.5}, "sites": [["Rb", "2a", 0, 0, 0], ["Na", "2c", 0, 0, 0.5], ["Fe", "4i", 0.4074, 0, 0.7202], ["Cl", "4i", 0.2684, 0, 0.5172], ["Cl", "4i", 0.3194, 0, 0.9176], ["Cl", "8j", 0.0357, 0.2538, 0.7232]], "relaxed_in": "r²SCAN+U+rVV10 (U = 2.5 eV on Fe)", "before_relaxation": {"source": "a calculated one from the Alexandria database", "space_group": "C2/m", "cell": {"a": 11.13, "b": 7.415, "c": 9.931, "beta": 94.53}, "sites": [["Rb", "2a", 0, 0, 0], ["Na", "2c", 0, 0, 0.5], ["Fe", "4i", 0.383, 0, 0.7221], ["Cl", "4i", 0.2559, 0, 0.5419], ["Cl", "4i", 0.2978, 0, 0.9149], ["Cl", "8j", 0.0003, 0.2567, 0.7178]]}}, "notes_on_the_results": {"notes": ["Through its 6 Cl, Na shares corners with 6 Fe. Through its 4 Cl, Fe shares corners with 3 Na. That count leaves out Rb.", "The RbFeCl₄ in the mixture lies 3 meV per atom below a measured form, which is in space group Pnma (COD 4030154).", "Occupations of the d shells' natural orbitals, out of 1 for each spin, with U = 2.5 eV on Fe: Fe, majority 1.00 × 5 and minority 0.25, 0.23 × 2, 0.13, 0.12."]}, "run_times": {"relaxation_and_ground_state": ["The learned potential PET-OMat, first guess at the structure, which DFT may not use (12 atoms): 7 s on 4 vCPUs (AMD EPYC).", "r²SCAN+U+rVV10 single point, 8 runs (12 atoms): from 12 s (24 k-points, light settings) to 19 s (30 k-points, spin-polarised) on 4 vCPUs (AMD EPYC), summing to 2.1 min.", "r²SCAN+U+rVV10 single point, 21 runs (spin-polarised): from 7 s (24 atoms, 12 k-points, light settings) to 43 s (24 atoms, 64 k-points) on 16 vCPUs (AMD EPYC), summing to 4.1 min.", "r²SCAN+U+rVV10 relaxation, 2 runs (12 atoms, 30 k-points, spin-polarised): 9 s (2 steps) and 14 s (7 steps) on 16 vCPUs (AMD EPYC).", "r²SCAN+U+rVV10 single point with band energies, 2 runs (24 atoms, 64 k-points, spin-polarised): 42 s (bands at 29 k-points) and 81 s (bands at 78 k-points) on 16 vCPUs (AMD EPYC).", "Together these used 1.9 vCPU-hours."]}}